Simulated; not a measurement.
{"formula": "NaRhZrO4", "space_group": "Imma", "property": "point defect", "of": {"defect": "Zr on Rh's site"}, "method": {"name": "DD-RSH-CAM supercell at one k-point, with the atoms held where r²SCAN left them after a search in PBEsol, and corrected for its size", "program": "VASP 6.6.1, with our DFT code for the band gap and the permittivities, and pydefect 0.10.1 for the correction"}, "notes": ["Charges from +1 to −1 were calculated, in a supercell of 84 atoms whose images lie 10.7 Å apart. There, at one mean-value k-point, away from Γ, VASP relaxed twelve defect structures with PBEsol, and then, with r²SCAN, the best at each charge that the defect held. A relaxation stops, often at its first step in the second functional, once it is predicted to gain under 4 meV more in the first or 8 meV in the second, and that gain is counted. One that runs out of steps may have up to 50 meV left. The size correction (after Kumagai and Oba) uses a static permittivity of 17 to 20 by axis.", "Where Zr has a partly filled d or f shell, its levels are less sure, since its structures and spins come from semilocal functionals, and a hybrid too can misplace such a shell.", "Each charge's spin was chosen at a k-point that splits degenerate levels, and in PBEsol unless another came close there, so a higher one may be the true one. Only the nearest neighbours are listed, so longer bonds may be left out.", "The remaining notes are on the crystal's structure and ground state.", "In our tests on compounds of Rh, Ir, Pd, Pt or Au with oxygen or a halogen, the gap in r²SCAN was typically 30 to 50% narrower than HSE06's, which may itself be too wide."], "structure": {"cell": {"a": 6.469, "b": 6.528, "c": 8.451}, "sites": [["Na", "4e", 0, 0.25, 0.6178], ["Rh", "4c", 0.25, 0.25, 0.25], ["Zr", "4a", 0, 0, 0], ["O", "8h", 0, 0.0485, 0.2469], ["O", "8i", 0.2067, 0.25, 0.0043]], "relaxed_in": "r²SCAN", "starting_structure": "a calculated one from the Alexandria database"}, "values": {"host_band_gap_eV": 4.73, "stable_charges": [1, 0, -1], "transition_levels": [{"charges": "+1/0", "above_valence_band_eV": 2.79, "below_conduction_band_eV": 1.95}, {"charges": "0/-1", "above_valence_band_eV": 3.86, "below_conduction_band_eV": 0.87}]}, "ground_state": {"method": "r²SCAN", "program": "our DFT code", "energy_above_hull_meV_per_atom": 107, "magnetic_order": "none"}, "notes_on_the_results": {"notes": ["VASP then ran DD-RSH-CAM on three of the defect's structures and on the perfect cell, with the atoms held. Those are the states that were stable in r²SCAN or might become so, with any other spin that lay lowest in PBEsol but that neither of the two could hold, and the hybrid hasn't tested any other charge. The valence-band top is the perfect cell's highest level, moved by r²SCAN's step from its k-point to the true top, and the gap of 4.7 eV is DD-RSH-CAM's by our DFT code. DD-RSH-CAM's share of exact exchange falls from 100% at short range to 21% at long range, which is the inverse of the crystal's electronic permittivity, and is half way between at 0.4 Å. Where a band edge is made of d levels whose shell isn't full, DD-RSH-CAM's gap can be far too wide: by 1 to 3 eV in the monoxides from MnO to NiO (Liu et al., 2020, J. Phys.: Condens. Matter 32, 015502). In our tests it is 0.7 eV too wide in TiO₂, whose shell is empty, and in LiCoO₂, whose cobalt has no moment, it is 6.5 eV where HSE06 gives 4.2.", "As the Fermi level rises through the gap, the defect's charge goes from +1 to 0, then −1. (+1/0) lies 2.79 eV above the valence-band top and 1.95 eV below the conduction-band bottom. (0/−1) lies 3.86 eV above the valence-band top and 0.87 eV below the conduction-band bottom.", "Counting from the valence-band top, the study from r²SCAN's energies, in HSE06's gap of 3.1 eV, has (+1/0) at 1.95 eV; (0/−1) at 2.24 eV. That puts (+1/0) 1.13 eV and (0/−1) 0.84 eV below HSE06's conduction-band bottom.", "At a charge of +1, it has 6 O at 2.11 Å, where Rh had 6 O at 2.09 Å. At a charge of 0, with one unpaired electron and 78% of the atoms' spin on one Rh, it has 6 O at 2.03 to 2.14 Å, where Rh had 6 O at 2.09 Å. At a charge of −1, it has 6 O at 2.00 to 2.17 Å, where Rh had 6 O at 2.09 Å, and one O atom has moved 1.0 Å off its site.", "In the study in r²SCAN, the last electron at a charge of −1 is bound hardly more deeply, if at all, than one that traps itself in the perfect crystal, which gains at least 0.78 eV with its self-interaction avoided. So it may belong or pass to the host, and that charge may not be stable."], "on_the_method": {"known_error": "This sort of defect wasn't checked systematically, but donors' levels deeper than 0.1 eV were 0.4 eV from measured ones on average, and anion vacancies' 0.2 eV."}}, "run_times": {"this_property": ["Our DFT code, r²SCAN DFPT permittivity and Born charges with their ground state (14 atoms, 96 k-points, further k-points of its own for the field's response): 16 s on 16 vCPUs (Intel Xeon).", "Our DFT code, RPA@r²SCAN dielectric matrix at one q-point with its ground state (14 atoms, 4 k-points, 744 empty bands, 150 eV screening cutoff): 21 s on 16 vCPUs (Intel Xeon).", "Our DFT code, DD-RSH-CAM single point (14 atoms, 4×4×4 k-mesh): 46 s on 16 vCPUs (Intel Xeon).", "Our DFT code, DD-RSH-CAM's screened stand-in single point with band energies (14 atoms, 4×4×4 k-mesh, bands at 4 k-points): 90 s on 16 vCPUs (Intel Xeon).", "Our DFT code, r²SCAN single point (14 atoms, 4×4×4 k-mesh): 6 s on 4 vCPUs (Intel Xeon).", "Our DFT code, HSE06 single point with band energies (14 atoms, 4×4×4 k-mesh, bands at 4 k-points): 80 s on 16 vCPUs (Intel Xeon).", "Our DFT code, r²SCAN single point with band energies (14 atoms, 5×5×5 k-mesh, bands at 4 k-points): 10 s on 4 vCPUs (Intel Xeon).", "Our DFT code, r²SCAN DFPT Γ-point phonons, permittivity and Born charges with their ground state (14 atoms, 96 k-points, further k-points of its own for the field's response): 65 s on 16 vCPUs (Intel Xeon).", "pydefect, finite-size charge corrections, 13 runs: 2 to 3 s each on 4 vCPUs (AMD EPYC), summing to 36 s.", "Its runs, timed or not, include those on the perfect crystal, and the semilocal search for the defect's structures."]}}